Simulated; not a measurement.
{"formula": "Ba2CaIn2P4", "space_group": "C2/m", "property": "band gap under pressure", "method": {"name": "r²SCAN+rVV10, from cells of slightly less and more volume with the shape and atoms relaxed, at 0 K", "program": "dft", "known_error": "In our tests of r²SCAN on nine mostly stiff crystals without moments, the gap's dE/d ln V was on average 1.0 eV from the measured one and its dE/dP 7 meV per GPa, though a soft crystal's error per GPa can be many times that."}, "caution": "The crystal's structure or ground state is in some doubt; see the notes after the results.", "structure": {"cell": {"a": 16.009, "b": 4.176, "c": 7.614, "beta": 108.73}, "sites": [["Ba", "4i", 0.1219, 0, 0.5464], ["Ca", "2a", 0, 0, 0], ["In", "4i", 0.3339, 0, 0.0098], ["P", "4i", 0.2141, 0, 0.2025], ["P", "4i", 0.4807, 0, 0.254]], "relaxed_in": "r²SCAN+rVV10", "starting_structure": "a calculated one from the Alexandria database"}, "values": {"gap_slope_with_pressure_meV_per_GPa": -39.1, "gap_slope_with_log_volume_eV": 1.88, "least_direct_gap_slope_with_log_volume_eV": 1.93, "hydrostatic_bulk_modulus_GPa": 48.1}, "ground_state": {"method": "r²SCAN+rVV10", "program": "dft", "energy_above_hull_meV_per_atom": 12, "band_gap_eV": 0.76, "magnetic_order": "none"}, "notes_on_the_results": {"notes": ["With 2% less and more volume (steps of 0.02 in ln V), and the shape and atoms relaxed, the pressure changes by +1.00 and −0.92 GPa, which is a bulk modulus of 48.1 GPa. Each 1% of volume changes a by 0.43%, b by 0.25% and c by 0.33%, and the angles too.", "The r²SCAN+rVV10 gap changes by −39 meV when squeezed and by +37 meV when stretched, so dE/d ln V is 1.88 eV and dE/dP is −39.1 meV per GPa.", "The least direct gap changes by −40 meV when squeezed and by +37 meV when stretched, so its dE/d ln V is 1.93 eV and its dE/dP is −40.0 meV per GPa.", "The remaining notes are on the crystal's structure and ground state.", "At its size, the gap in r²SCAN+rVV10 is typically 20 to 40% too narrow, by our tests, and can be under half the real one."]}, "run_times": {"this_property": ["r²SCAN+rVV10 relaxation in a fixed cell, 7 runs (9 atoms, 160 k-points): from 6 s (3 steps) to 43 s (5 steps) on 16 vCPUs, summing to 2.1 min.", "r²SCAN+rVV10 single point with band energies, 3 runs (9 atoms, 96 k-points, bands at 45 k-points): 8 to 12 s each on 16 vCPUs (Intel Xeon), summing to 30 s.", "Together these used 41 vCPU-minutes."]}}